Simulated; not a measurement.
{"formula": "BeSnAsP", "space_group": "I2_12_12_1", "property": "large polarons", "method": {"name": "r²SCAN, by Fröhlich's model and Feynman's solution of it, from the band masses, the Born charges and the vibrations at Γ", "program": "dft", "known_error": "In our tests on six simple semiconductors and halides, the electrons' coupling lay within 20% of the value that follows from measurements in five (listed by Devreese, arXiv:cond-mat/0004497) and was half of it in CuCl (whose measured phonon we took from memory), and holes, edges of d or f bands and compounds of Pb, Bi or Po weren't tested."}, "notes": ["Spin–orbit coupling is left out. Where an edge is made of the levels of Sn or As, other than s levels, it can change that carrier's mass severalfold, and the other values change with the mass.", "Masses are in electron masses, at the polar phonons' energy from each band edge, and α is the Fröhlich coupling. The model leaves out short-range forces, which can trap a carrier whatever its α.", "Here k is in the reciprocal vectors of the cell that is given."], "caution": "Some of these results are doubtful; see the notes after them.", "values": {"electron_frohlich_coupling": null, "electron_polaron_binding_meV": null, "electron_polaron_mass_m_e": null, "hole_frohlich_coupling": 0.146, "hole_polaron_binding_meV": 5.3, "hole_polaron_mass_m_e": 0.28, "mean_longitudinal_polar_phonon_meV": 36}, "structure": {"cell": {"a": 5.509, "b": 5.508, "c": 11.087}, "sites": [["Be", "4c", 0, 0.25, 0.1321], ["Sn", "4c", 0, 0.25, 0.6268], ["As", "4b", 0.25, 0.443, 0], ["P", "4a", 0.2026, 0, 0.25]], "relaxed_in": "r²SCAN", "starting_structure": "a calculated one from the Open Quantum Materials Database"}, "ground_state": {"method": "r²SCAN", "program": "dft", "energy_above_hull_meV_per_atom": 8, "magnetic_order": "none"}, "notes_on_the_results": {"notes": ["ε∞ is 10.64 and ε₀ is 12.5, and 1/ε∞ − 1/ε₀, as a mean over directions, is 0.0142. The longitudinal polar modes that screen most lie between 17 and 69 meV. One mean stands for them only roughly.", "Electrons, at a point near k = (0, 0, 0.67): the conductivity mass is 0.19, and α uses ⟨√m⟩² = 0.38. Summed over the polar modes, α is 0.18, and with a mean phonon of 36 meV the length √(ħ/2mω) is 16.8 Å. The polaron is bound by 6.5 meV, and its mass is 0.20. With the band's anisotropy, the coupling adds to the polaron's mass, to first order, as α = 0.21 would in a round band. By direction and band, the masses run from about 0.23 to 1.6 or more, so one mass stands for them only roughly. The conductivity mass and the polaron's mass are unsure, since they depend on how the band is interpolated and averaged between the calculated directions. None of these numbers for the electrons counts as a value, since their band is so far from a parabola that the conductivity mass may be far too light. By another interpolation of the bands, summed over the whole zone with any other valleys, the conductivity mass is about 0.33 instead.", "Holes, at Γ: the conductivity mass is 0.28, and α uses ⟨√m⟩² = 0.25. Summed over the polar modes, α is 0.15, and with a mean phonon of 36 meV the length √(ħ/2mω) is 20.4 Å. The polaron is bound by 5.3 meV, and its mass is 0.28.", "Each band within 0.12 eV of an edge is calculated out to 0.4 Å⁻¹ from it, and interpolated smoothly between the calculated directions. The conductivity mass is from the carriers' mean squared speed in those bands, by Boltzmann's weights. Their kT is set to two fifths of the phonons' energy, so that a parabolic band's current would be carried at that energy.", "For the coupling and the range of masses, a band is taken as a parabola in each direction, which understates α and the polaron's mass where it flattens further out. Where it doesn't reach the phonons' energy, the parabola is fitted where it comes nearest to that, and is rough. In the coupling, a split-off band counts by its Boltzmann factor at 300 K, or is left out if it's over 0.04 eV away and flat in some direction. A polaron's mass is the conductivity mass times the factor that Feynman's whole solution gives for the ellipsoid that best fits its band.", "With so narrow a calculated gap, ε∞ and a light band's mass can be far off, and the polarons' values with them.", "The remaining notes are on the crystal's structure and ground state.", "At its size, the gap in r²SCAN is typically 20 to 40% too narrow, by our tests, and can be under half the real one."]}, "run_times": {"this_property": ["r²SCAN DFPT Γ-point phonons, permittivity and Born charges with their ground state (8 atoms, 128 k-points, 432-point k-mesh for the density and further k-points of its own for the field's response): 3.2 min on 16 vCPUs (AMD EPYC).", "r²SCAN single point with band energies, 3 runs (8 atoms, 128 k-points): from 8 s (bands at 1 k-point) to 16 s (bands at 106 k-points) on 4 vCPUs (AMD EPYC), summing to 36 s.", "Together these used 54 vCPU-minutes."]}}